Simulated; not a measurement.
{"series": "A molecule breaks one of a surface atom's bonds (the etchant: HCl; the proton's relay: none; the atom's end groups: Cl₃; the atom's bonds to the solid: 1; the earlier steps: 2 × HCl; the kind of bond: one to the solid)", "what_changes": "the surface and its site", "about": "These values are gathered from the members' own records, and the series may have further members that aren't given here. A pair of members is compared in the methods that have both. The methods disagree on it if two put it in opposite orders, each by more than any stated margin, and it's otherwise too close to tell if one is within that margin. Signs are counted likewise. A percentage is null where the mean size is within the margin. Agreement between methods doesn't show that they're right.", "quantities": [{"quantity": "the adsorption energy, in eV", "methods_and_checks": [{"for": ["Ge(100)-(2×1), with one Cl on each dimer atom; site 1; (*Ge)GeCl₃; bond to *Ge (a back bond)", "Ge(111), with one Cl on each top Ge atom; site 1; (*Ge)GeCl₃; bond to *Ge (a back bond)", "Si(111), with one H on each top Si atom; site 1; (*Si)SiCl₃; bond to *Si (a back bond)", "Si₀.₅Ge₀.₅(100)-(2×1), with one Cl on each dimer atom; site 1; (*Si)SiCl₃; bond to *Si (a back bond)"], "about": "Plane-wave PAW DFT on slabs in the DFT code, with no zero-point terms. A learned potential proposed the structures, r²SCAN+rVV10 converged them, and any other method is a single point on those. Where 17 saddles from the same search were set against experiments, mostly for small molecules on silicon and metals, r²SCAN+rVV10's energy from the gas was off by 0.38 eV on average (70% of their mean size), and too low in 16. Against seven measured activation energies of eliminations from silanes, halodisilanes and germanes in the gas, r²SCAN+rVV10 with zero-point terms was off by 0.18 eV on average (8%), and missed our mark on the changes between like reactions (0.28 eV off, or about 100% of their mean size). On those molecules ωB97M-V (7%) and CCSD(T) (5%) met our marks. The highest step of one atom's removal didn't predict the measured activation energies of eight whole etches of Si and SiO₂, and missed our mark. Three of those, all by halogens or their atoms, had a stage for which no path to a stable product was found, and the other five were off by 0.8 eV on average (about 80%). RPBE has no dispersion term, so can put a state that dispersion binds, as it does a large adsorbed molecule, far too high. The methods' agreement is therefore also counted without it. A value “on a cluster” is a hybrid's on the slab, corrected to the named method on a cluster that is cut from it, and so isn't independent of that hybrid's."}, {"for": ["Si(100)-(2×1), with one Cl on each dimer atom; site 1; (*Si)SiCl₃; bond to *Si (a back bond)", "Si(100)-(2×1), with one H on each dimer atom; site 1; (*Si)SiCl₃; bond to *Si (a back bond)", "Si(111), with one Cl on each top Si atom; site 1; (*Si)SiCl₃; bond to *Si (a back bond)"], "about": "Plane-wave PAW DFT on slabs in the DFT code, with no zero-point terms. A learned potential proposed the structures, r²SCAN+rVV10 converged them, and any other method is a single point on those. Where 17 saddles from the same search were set against experiments, mostly for small molecules on silicon and metals, r²SCAN+rVV10's energy from the gas was off by 0.38 eV on average (70% of their mean size), and too low in 16. Against seven measured activation energies of eliminations from silanes, halodisilanes and germanes in the gas, r²SCAN+rVV10 with zero-point terms was off by 0.18 eV on average (8%), and missed our mark on the changes between like reactions (0.28 eV off, or about 100% of their mean size). On those molecules ωB97M-V (7%) and CCSD(T) (5%) met our marks. The highest step of one atom's removal didn't predict the measured activation energies of eight whole etches of Si and SiO₂, and missed our mark. Three of those, all by halogens or their atoms, had a stage for which no path to a stable product was found, and the other five were off by 0.8 eV on average (about 80%). RPBE has no dispersion term, so can put a state that dispersion binds, as it does a large adsorbed molecule, far too high. The methods' agreement is therefore also counted without it."}], "members": [{"member": "Ge(100)-(2×1), with one Cl on each dimer atom; site 1; (*Ge)GeCl₃; bond to *Ge (a back bond)", "note": "Its own record lists a doubt. Its path starts with one bond already parted, for which no saddle was located. Earlier steps left its group in a pit, and the value includes the relief of any strain there. Its layer is crowded, and the value includes that strain or its relief.", "r²SCAN+rVV10": -0.18, "HSE06-D3(BJ)": -0.18, "rev-vdW-DF2": -0.15, "RPBE": 0.07, "ωB97M-V on a cluster": -0.16}, {"member": "Ge(111), with one Cl on each top Ge atom; site 1; (*Ge)GeCl₃; bond to *Ge (a back bond)", "note": "Its own record lists a doubt. One of its states has partly filled levels, and so no true spin state. Earlier steps left its group in a pit, and the value includes the relief of any strain there. Its layer is crowded, and the value includes that strain or its relief.", "r²SCAN+rVV10": -0.18, "HSE06-D3(BJ)": -0.18, "rev-vdW-DF2": -0.15, "RPBE": 0.07, "ωB97M-V on a cluster": -0.17}, {"member": "Si(100)-(2×1), with one Cl on each dimer atom; site 1; (*Si)SiCl₃; bond to *Si (a back bond)", "note": "Its own record lists a doubt. Earlier steps left its group in a pit, and the value includes the relief of any strain there. Its layer is crowded, and the value includes that strain or its relief.", "r²SCAN+rVV10": -0.17, "HSE06-D3(BJ)": -0.17, "rev-vdW-DF2": -0.15, "RPBE": 0.08, "ωB97M-V": -0.17}, {"member": "Si(100)-(2×1), with one H on each dimer atom; site 1; (*Si)SiCl₃; bond to *Si (a back bond)", "note": "Its own record lists a doubt. Earlier steps left its group in a pit, and the value includes the relief of any strain there.", "r²SCAN+rVV10": -0.17, "HSE06-D3(BJ)": -0.2, "rev-vdW-DF2": -0.17, "RPBE": 0.07, "ωB97M-V": -0.17}, {"member": "Si(111), with one Cl on each top Si atom; site 1; (*Si)SiCl₃; bond to *Si (a back bond)", "note": "Its own record lists a doubt. Earlier steps left its group in a pit, and the value includes the relief of any strain there. Its layer is crowded, and the value includes that strain or its relief.", "r²SCAN+rVV10": -0.16, "HSE06-D3(BJ)": -0.17, "rev-vdW-DF2": -0.15, "RPBE": 0.06, "ωB97M-V": -0.16}, {"member": "Si(111), with one H on each top Si atom; site 1; (*Si)SiCl₃; bond to *Si (a back bond)", "note": "Its own record lists a doubt. Earlier steps left its group in a pit, and the value includes the relief of any strain there. The surface after the step has H78 on the far side of Si45 from the bond that parted.", "r²SCAN+rVV10": -0.18, "CCSD(T) on a cluster": -0.18, "HSE06-D3(BJ)": -0.21, "rev-vdW-DF2": -0.18, "RPBE": 0.04, "ωB97M-V": -0.18}, {"member": "Si₀.₅Ge₀.₅(100)-(2×1), with one Cl on each dimer atom; site 1; (*Si)SiCl₃; bond to *Si (a back bond)", "note": "Its own record lists a doubt. Earlier steps left its group in a pit, and the value includes the relief of any strain there. Its layer is crowded, and the value includes that strain or its relief.", "r²SCAN+rVV10": -0.18, "CCSD(T) on a cluster": -0.17, "HSE06-D3(BJ)": -0.18, "rev-vdW-DF2": -0.16, "RPBE": 0.07, "ωB97M-V": -0.17}], "agreement": {"margin": 0.03, "all methods but RPBE and ωB97M-V on a cluster and CCSD(T) on a cluster": {"on_each_member's_sign": {"agree": 7, "disagree": 0}, "on_each_pair's_order": {"agree": 0, "disagree": 0, "too_close_to_tell": 21}}, "all methods": {"on_each_member's_sign": {"agree": 0, "disagree": 7}, "on_each_pair's_order": {"agree": 0, "disagree": 0, "too_close_to_tell": 21}}, "HSE06-D3(BJ) against r²SCAN+rVV10": {"on_each_member's_sign": {"agree": 7, "disagree": 0}, "on_each_pair's_order": {"agree": 0, "disagree": 0, "too_close_to_tell": 21}, "mean_difference": -0.01, "mean_absolute_difference_as_percent_of_the_mean_size": 5.7, "mean_absolute_difference_in_changes_between_members_as_percent_of_their_mean_size": null}, "rev-vdW-DF2 against r²SCAN+rVV10": {"on_each_member's_sign": {"agree": 7, "disagree": 0}, "on_each_pair's_order": {"agree": 0, "disagree": 0, "too_close_to_tell": 21}, "mean_difference": 0.0157, "mean_absolute_difference_as_percent_of_the_mean_size": 9.0, "mean_absolute_difference_in_changes_between_members_as_percent_of_their_mean_size": null}, "ωB97M-V against r²SCAN+rVV10": {"on_each_member's_sign": {"agree": 5, "disagree": 0}, "on_each_pair's_order": {"agree": 0, "disagree": 0, "too_close_to_tell": 10}, "mean_difference": 0.002, "mean_absolute_difference_as_percent_of_the_mean_size": 1.2, "mean_absolute_difference_in_changes_between_members_as_percent_of_their_mean_size": null}, "RPBE against r²SCAN+rVV10": {"on_each_member's_sign": {"agree": 0, "disagree": 7}, "on_each_pair's_order": {"agree": 0, "disagree": 0, "too_close_to_tell": 21}, "mean_difference": 0.24, "mean_absolute_difference_as_percent_of_the_mean_size": 137.7, "mean_absolute_difference_in_changes_between_members_as_percent_of_their_mean_size": null}, "ωB97M-V on a cluster against r²SCAN+rVV10": {"on_each_member's_sign": {"agree": 2, "disagree": 0}, "on_each_pair's_order": {"agree": 0, "disagree": 0, "too_close_to_tell": 1}, "mean_difference": 0.015, "mean_absolute_difference_as_percent_of_the_mean_size": 8.3, "mean_absolute_difference_in_changes_between_members_as_percent_of_their_mean_size": null}, "CCSD(T) on a cluster against r²SCAN+rVV10": {"on_each_member's_sign": {"agree": 2, "disagree": 0}, "on_each_pair's_order": {"agree": 0, "disagree": 0, "too_close_to_tell": 1}, "mean_difference": 0.005, "mean_absolute_difference_as_percent_of_the_mean_size": 2.8, "mean_absolute_difference_in_changes_between_members_as_percent_of_their_mean_size": null}}}, {"quantity": "the reaction energy, in eV", "methods_and_checks": [{"for": ["Ge(100)-(2×1), with one Cl on each dimer atom; site 1; (*Ge)GeCl₃; bond to *Ge (a back bond)", "Ge(111), with one Cl on each top Ge atom; site 1; (*Ge)GeCl₃; bond to *Ge (a back bond)", "Si(111), with one H on each top Si atom; site 1; (*Si)SiCl₃; bond to *Si (a back bond)", "Si₀.₅Ge₀.₅(100)-(2×1), with one Cl on each dimer atom; site 1; (*Si)SiCl₃; bond to *Si (a back bond)"], "about": "Plane-wave PAW DFT on slabs in the DFT code, with no zero-point terms. A learned potential proposed the structures, r²SCAN+rVV10 converged them, and any other method is a single point on those. Where 17 saddles from the same search were set against experiments, mostly for small molecules on silicon and metals, r²SCAN+rVV10's energy from the gas was off by 0.38 eV on average (70% of their mean size), and too low in 16. Against seven measured activation energies of eliminations from silanes, halodisilanes and germanes in the gas, r²SCAN+rVV10 with zero-point terms was off by 0.18 eV on average (8%), and missed our mark on the changes between like reactions (0.28 eV off, or about 100% of their mean size). On those molecules ωB97M-V (7%) and CCSD(T) (5%) met our marks. The highest step of one atom's removal didn't predict the measured activation energies of eight whole etches of Si and SiO₂, and missed our mark. Three of those, all by halogens or their atoms, had a stage for which no path to a stable product was found, and the other five were off by 0.8 eV on average (about 80%). RPBE has no dispersion term, so can put a state that dispersion binds, as it does a large adsorbed molecule, far too high. The methods' agreement is therefore also counted without it. A value “on a cluster” is a hybrid's on the slab, corrected to the named method on a cluster that is cut from it, and so isn't independent of that hybrid's."}, {"for": ["Si(100)-(2×1), with one Cl on each dimer atom; site 1; (*Si)SiCl₃; bond to *Si (a back bond)", "Si(100)-(2×1), with one H on each dimer atom; site 1; (*Si)SiCl₃; bond to *Si (a back bond)", "Si(111), with one Cl on each top Si atom; site 1; (*Si)SiCl₃; bond to *Si (a back bond)"], "about": "Plane-wave PAW DFT on slabs in the DFT code, with no zero-point terms. A learned potential proposed the structures, r²SCAN+rVV10 converged them, and any other method is a single point on those. Where 17 saddles from the same search were set against experiments, mostly for small molecules on silicon and metals, r²SCAN+rVV10's energy from the gas was off by 0.38 eV on average (70% of their mean size), and too low in 16. Against seven measured activation energies of eliminations from silanes, halodisilanes and germanes in the gas, r²SCAN+rVV10 with zero-point terms was off by 0.18 eV on average (8%), and missed our mark on the changes between like reactions (0.28 eV off, or about 100% of their mean size). On those molecules ωB97M-V (7%) and CCSD(T) (5%) met our marks. The highest step of one atom's removal didn't predict the measured activation energies of eight whole etches of Si and SiO₂, and missed our mark. Three of those, all by halogens or their atoms, had a stage for which no path to a stable product was found, and the other five were off by 0.8 eV on average (about 80%). RPBE has no dispersion term, so can put a state that dispersion binds, as it does a large adsorbed molecule, far too high. The methods' agreement is therefore also counted without it."}], "members": [{"member": "Ge(100)-(2×1), with one Cl on each dimer atom; site 1; (*Ge)GeCl₃; bond to *Ge (a back bond)", "note": "Its own record lists a doubt. Earlier steps left its group in a pit, and the value includes the relief of any strain there. Its layer is crowded, and the value includes that strain or its relief.", "r²SCAN+rVV10": -0.47, "HSE06-D3(BJ)": -0.24, "rev-vdW-DF2": -0.38, "RPBE": -1.68, "ωB97M-V on a cluster": -0.38}, {"member": "Ge(111), with one Cl on each top Ge atom; site 1; (*Ge)GeCl₃; bond to *Ge (a back bond)", "note": "Its own record lists a doubt. One of its states has partly filled levels, and so no true spin state. Earlier steps left its group in a pit, and the value includes the relief of any strain there. Its layer is crowded, and the value includes that strain or its relief.", "r²SCAN+rVV10": -1.34, "HSE06-D3(BJ)": -1.2, "rev-vdW-DF2": -1.13, "RPBE": -2.64, "ωB97M-V on a cluster": -1.41}, {"member": "Si(100)-(2×1), with one Cl on each dimer atom; site 1; (*Si)SiCl₃; bond to *Si (a back bond)", "note": "Its own record lists a doubt. Earlier steps left its group in a pit, and the value includes the relief of any strain there. Its layer is crowded, and the value includes that strain or its relief.", "r²SCAN+rVV10": -1.56, "HSE06-D3(BJ)": -1.26, "rev-vdW-DF2": -1.44, "RPBE": -2.84, "ωB97M-V": -1.4}, {"member": "Si(100)-(2×1), with one H on each dimer atom; site 1; (*Si)SiCl₃; bond to *Si (a back bond)", "note": "Its own record lists a doubt. Earlier steps left its group in a pit, and the value includes the relief of any strain there.", "r²SCAN+rVV10": -0.98, "HSE06-D3(BJ)": -0.65, "rev-vdW-DF2": -0.83, "RPBE": -1.73, "ωB97M-V": -0.85}, {"member": "Si(111), with one Cl on each top Si atom; site 1; (*Si)SiCl₃; bond to *Si (a back bond)", "note": "Its own record lists a doubt. Earlier steps left its group in a pit, and the value includes the relief of any strain there. Its layer is crowded, and the value includes that strain or its relief.", "r²SCAN+rVV10": -2.83, "HSE06-D3(BJ)": -2.54, "rev-vdW-DF2": -2.61, "RPBE": -4.22, "ωB97M-V": -2.64}, {"member": "Si(111), with one H on each top Si atom; site 1; (*Si)SiCl₃; bond to *Si (a back bond)", "note": "Its own record lists a doubt. Earlier steps left its group in a pit, and the value includes the relief of any strain there. It's to the lowest product found. The path's own is -0.52 eV in r²SCAN+rVV10.", "r²SCAN+rVV10": -1.32, "CCSD(T) on a cluster": -1.18, "HSE06-D3(BJ)": -1.03, "rev-vdW-DF2": -1.13, "RPBE": -1.93, "ωB97M-V": -1.21}, {"member": "Si₀.₅Ge₀.₅(100)-(2×1), with one Cl on each dimer atom; site 1; (*Si)SiCl₃; bond to *Si (a back bond)", "note": "Its own record lists a doubt. Earlier steps left its group in a pit, and the value includes the relief of any strain there. Its layer is crowded, and the value includes that strain or its relief.", "r²SCAN+rVV10": -1.52, "CCSD(T) on a cluster": -1.36, "HSE06-D3(BJ)": -1.23, "rev-vdW-DF2": -1.42, "RPBE": -2.75, "ωB97M-V": -1.41}], "agreement": {"margin": 0.03, "all methods but RPBE and ωB97M-V on a cluster and CCSD(T) on a cluster": {"on_each_member's_sign": {"agree": 7, "disagree": 0}, "on_each_pair's_order": {"agree": 18, "disagree": 0, "too_close_to_tell": 3}}, "all methods": {"on_each_member's_sign": {"agree": 7, "disagree": 0}, "on_each_pair's_order": {"agree": 18, "disagree": 0, "too_close_to_tell": 3}}, "HSE06-D3(BJ) against r²SCAN+rVV10": {"on_each_member's_sign": {"agree": 7, "disagree": 0}, "on_each_pair's_order": {"agree": 18, "disagree": 0, "too_close_to_tell": 3}, "mean_difference": 0.267, "mean_absolute_difference_as_percent_of_the_mean_size": 18.7, "mean_absolute_difference_in_changes_between_members_as_percent_of_their_mean_size": 8.4}, "rev-vdW-DF2 against r²SCAN+rVV10": {"on_each_member's_sign": {"agree": 7, "disagree": 0}, "on_each_pair's_order": {"agree": 19, "disagree": 0, "too_close_to_tell": 2}, "mean_difference": 0.154, "mean_absolute_difference_as_percent_of_the_mean_size": 10.8, "mean_absolute_difference_in_changes_between_members_as_percent_of_their_mean_size": 8.1}, "ωB97M-V against r²SCAN+rVV10": {"on_each_member's_sign": {"agree": 5, "disagree": 0}, "on_each_pair's_order": {"agree": 9, "disagree": 0, "too_close_to_tell": 1}, "mean_difference": 0.14, "mean_absolute_difference_as_percent_of_the_mean_size": 8.5, "mean_absolute_difference_in_changes_between_members_as_percent_of_their_mean_size": 5.3}, "RPBE against r²SCAN+rVV10": {"on_each_member's_sign": {"agree": 7, "disagree": 0}, "on_each_pair's_order": {"agree": 20, "disagree": 0, "too_close_to_tell": 1}, "mean_difference": -1.11, "mean_absolute_difference_as_percent_of_the_mean_size": 77.5, "mean_absolute_difference_in_changes_between_members_as_percent_of_their_mean_size": 41.6}, "ωB97M-V on a cluster against r²SCAN+rVV10": {"on_each_member's_sign": {"agree": 2, "disagree": 0}, "on_each_pair's_order": {"agree": 1, "disagree": 0}, "mean_difference": 0.01, "mean_absolute_difference_as_percent_of_the_mean_size": 8.8, "mean_absolute_difference_in_changes_between_members_as_percent_of_their_mean_size": 18.4}, "CCSD(T) on a cluster against r²SCAN+rVV10": {"on_each_member's_sign": {"agree": 2, "disagree": 0}, "on_each_pair's_order": {"agree": 1, "disagree": 0}, "mean_difference": 0.15, "mean_absolute_difference_as_percent_of_the_mean_size": 10.6, "mean_absolute_difference_in_changes_between_members_as_percent_of_their_mean_size": 10.0}}}]}